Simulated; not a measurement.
{"material": "amorphous Ti₀.₉Sc₀.₁O₁.₉₅ on monolayer MoTe₂", "family": "amorphous insulators on monolayer channels", "design": {"channel": "MoTe2", "host": "Ti", "guest": "Sc", "share": 0.1, "nitrogen": 0}, "what": "one periodic stack of amorphous Ti₀.₉Sc₀.₁O₁.₉₅ and monolayer MoTe₂, with two interfaces", "formula": "Mo12Sc4Ti40H8O90Te24", "method": "A stack is periodic, with one perfect trigonal prismatic sheet of 12 formula units between the two faces of a film of the insulator. The film was melted and quenched alone by the learned potential PET-MAD, with every mass set to 25 u, and four hydrogens on each face, which extra anions balance (two H₂O in an oxide). Restraints kept it within 21 Å, the anions apart, and each hydrogen on an anion near its face. That potential, with D3's dispersion, laid the sheet on the film and set the stack's height. Then r²SCAN+rVV10 relaxed its atoms for up to about eight steps at Γ, and r²SCAN at one other k-point lined up the sheet and the film's middle by the potentials at their atoms. The insulator's edges are medians over 6 cells of the glass alone, which PET-MAD quenched and r²SCAN relaxed. They are from PBE0 with 1/ε∞ of exact exchange, in one snapshot of PET-MAD's zero-point and 300 K vibrations. The sheet is cut from the 2H crystal, as r²SCAN+rVV10 relaxes that. Its edges are the free sheet's in HSE06, each moved as spin–orbit coupling moves r²SCAN's. The code is our DFT code, but for the crystal, the spin–orbit shifts and the glass's ε∞, which are VASP's.", "check_against_measurements": {"summary": "This method failed its check, against 20 barriers for holes by photoemission on MoS₂ and WS₂ of one or more layers. A change of insulator was 1.31 eV off (root mean square), where 0.5 was allowed and predicting no change gives 1.28. The values were 1.0 eV off, and the worst, one each of TiO₂ and ZnO, 2.5 eV. Three changes of channel on silica were 0.95 eV off, against 0.57. Six conduction edges by internal photoemission were from 0.4 eV too low to 1.4 eV too high. These figures are from before hydrogen was tethered to the anions in the melt. The channel's gap, which the barrier for electrons subtracts, is unchecked, as are the density, the permittivity and the bonds.", "properties": {}}, "caveats": ["The barriers rest on the dipoles of the film's faces, which the potential and the assumed amount of hydrogen set, and the standard errors leave that out. The potential feels no long-range field, and nothing keeps a film unpolarised. So a stack's barriers are for the film's middle, between faces whose own can differ by 2 eV. An insulator that is grown on a sheet may meet it quite differently, and its screening of the sheet's gap isn't included.", "A stack has a gap if r²SCAN gives it over 0.3 eV at its one k-point. The others are averaged in, and the mean is unsound if they are the majority.", "By our own rule, a cell is partly crystallised if its cations' strongest Bragg peak is over half a perfect crystal's. Glassy ones have 0.15 to 0.4 of it, and some lie between.", "The hybrid's gaps of these glasses can miss those of real films by about 2 eV either way. Silica's is 9.9 eV against a measured 8.9 (Afanas'ev and Stesmans, 2000).", "The quick quench leaves defects in some films, such as molecules of water, or silicon with under four anions."], "this_stack": {"electron_barrier_ev": 0.073, "hole_barrier_ev": 3.321, "r2scan_gap_at_one_k_point_ev": 0.802}, "mean_of_all_stacks": {"electron_barrier_ev": -0.042, "hole_barrier_ev": 3.437, "percent_with_a_gap": 100.0}, "partly_crystallised": false, "strongest_bragg_peak_of_the_cations": 0.219, "closest_pair_across_without_hydrogen": {"atoms": "Te–O", "angstrom": 2.94}, "hydrogens_on_no_anion": 0, "quench_ps": 14.7, "structure_from_learned_potential": {"lattice_angstrom": [[12.271, 0.0, 0.0], [-6.135, 10.627, 0.0], [0.0, 0.0, 22.999]], "sites_fractional": [["Mo", 0.1849, 0.6517, 0.0757], ["Te", 0.8522, 0.3199, 0.9972], ["Te", 0.8514, 0.3186, 0.1542], ["Mo", 0.3545, 0.9854, 0.0737], ["Te", 0.0179, 0.6504, 0.9969], ["Te", 0.0187, 0.6522, 0.1537], ["Mo", 0.1862, 0.1528, 0.0749], ["Te", 0.8502, 0.8171, 0.9972], ["Te", 0.8541, 0.819, 0.1537], ["Mo", 0.3504, 0.484, 0.0772], ["Te", 0.0187, 0.1522, 0.9975], ["Te", 0.0204, 0.1534, 0.1532], ["Mo", 0.5177, 0.8187, 0.0767], ["Te", 0.1853, 0.4849, 0.9981], ["Te", 0.1841, 0.4847, 0.1546], ["Mo", 0.5196, 0.3187, 0.0751], ["Te", 0.1855, 0.9851, 0.9963], ["Te", 0.187, 0.9835, 0.1499], ["Mo", 0.6852, 0.652, 0.0766], ["Te", 0.3529, 0.3202, 0.9976], ["Te", 0.3534, 0.3171, 0.1534], ["Mo", 0.8534, 0.9852, 0.0756], ["Te", 0.5153, 0.6508, 0.0005], ["Te", 0.5179, 0.6515, 0.155], ["Mo", 0.6857, 0.1529, 0.075], ["Te", 0.3524, 0.8168, 0.997], ["Te", 0.3516, 0.8193, 0.1535], ["Mo", 0.8517, 0.4855, 0.0759], ["Te", 0.5204, 0.1534, 0.9961], ["Te", 0.5186, 0.1516, 0.1529], ["Mo", 0.0176, 0.8169, 0.0743], ["Te", 0.6857, 0.4865, 0.9978], ["Te", 0.6842, 0.4843, 0.1543], ["Mo", 0.0182, 0.3192, 0.0757], ["Te", 0.6851, 0.9839, 0.9978], ["Te", 0.6862, 0.986, 0.153], ["O", 0.485, 0.5555, 0.7718], ["O", 0.6418, 0.7576, 0.6936], ["O", 0.8781, 0.2447, 0.5668], ["O", 0.2641, 0.2644, 0.4054], ["O", 0.2555, 0.0523, 0.482], ["Ti", 0.0327, 0.4333, 0.544], ["O", 0.9261, 0.6158, 0.4758], ["O", 0.1029, 0.5554, 0.2893], ["O", 0.296, 0.5, 0.6906], ["O", 0.3315, 0.6929, 0.4092], ["Ti", 0.2018, 0.6907, 0.4419], ["Ti", 0.9132, 0.7634, 0.7548], ["Ti", 0.89, 0.4985, 0.4242], ["Ti", 0.1081, 0.952, 0.4273], ["Ti", 0.7724, 0.3177, 0.6003], ["O", 0.6095, 0.2025, 0.63], ["O", 0.2277, 0.2375, 0.5147], ["Ti", 0.2343, 0.7483, 0.5668], ["O", 0.0852, 0.0326, 0.2648], ["O", 0.5077, 0.356, 0.5631], ["O", 0.3443, 0.0875, 0.2718], ["O", 0.8506, 0.7202, 0.5753], ["Ti", 0.8943, 0.0909, 0.5983], ["O", 0.0031, 0.5563, 0.6937], ["O", 0.8188, 0.2844, 0.6794], ["O", 0.0166, 0.7838, 0.2912], ["Ti", 0.43, 0.0943, 0.6229], ["Sc", 0.2085, 0.608, 0.7128], ["Ti", 0.813, 0.2083, 0.4848], ["O", 0.7183, 0.4223, 0.425], ["Ti", 0.0822, 0.6843, 0.3251], ["Ti", 0.2762, 0.1845, 0.67], ["Ti", 0.5918, 0.4682, 0.3953], ["O", 0.3002, 0.1374, 0.5887], ["O", 0.9374, 0.4745, 0.5876], ["O", 0.2521, 0.3033, 0.624], ["O", 0.2271, 0.826, 0.2786], ["O", 0.0712, 0.5435, 0.3998], ["O", 0.8252, 0.8444, 0.3027], ["Ti", 0.9323, 0.4093, 0.7289], ["Ti", 0.1509, 0.3279, 0.6842], ["O", 0.4695, 0.1365, 0.534], ["Ti", 0.5806, 0.4119, 0.6439], ["Ti", 0.3817, 0.2239, 0.5125], ["O", 0.9924, 0.0699, 0.5437], ["O", 0.0447, 0.7855, 0.6994], ["O", 0.0445, 0.8812, 0.5047], ["O", 0.4699, 0.0039, 0.6863], ["O", 0.1976, 0.2306, 0.7247], ["Ti", 0.7287, 0.9043, 0.332], ["Ti", 0.437, 0.8516, 0.6526], ["O", 0.587, 0.4281, 0.8282], ["O", 0.7635, 0.0238, 0.5207], ["Ti", 0.6483, 0.4018, 0.5128], ["O", 0.9215, 0.3831, 0.4718], ["O", 0.4455, 0.2634, 0.6753], ["O", 0.8032, 0.8303, 0.4832], ["Ti", 0.1662, 0.8742, 0.6516], ["O", 0.3978, 0.7581, 0.5758], ["O", 0.3673, 0.5345, 0.3393], ["Ti", 0.1301, 0.0362, 0.5483], ["O", 0.4011, 0.5113, 0.538], ["O", 0.541, 0.531, 0.6516], ["O", 0.6025, 0.2113, 0.3215], ["O", 0.6278, 0.7349, 0.5704], ["Ti", 0.7019, 0.4208, 0.781], ["Ti", 0.8773, 0.7364, 0.5001], ["O", 0.2475, 0.7557, 0.656], ["O", 0.6901, 0.4352, 0.7036], ["Ti", 0.8684, 0.9973, 0.4713], ["O", 0.684, 0.5697, 0.4951], ["Ti", 0.46, 0.6608, 0.3924], ["O", 0.5337, 0.7403, 0.4721], ["O", 0.4233, 0.7361, 0.7058], ["O", 0.5966, 0.9378, 0.6147], ["O", 0.8827, 0.3346, 0.3397], ["Ti", 0.1898, 0.9681, 0.2872], ["Ti", 0.7277, 0.8798, 0.7525], ["O", 0.2678, 0.8295, 0.4927], ["O", 0.1418, 0.3775, 0.4928], ["O", 0.4351, 0.0569, 0.4109], ["O", 0.8298, 0.9346, 0.6313], ["O", 0.938, 0.1826, 0.4514], ["O", 0.1292, 0.3435, 0.3696], ["O", 0.0474, 0.0598, 0.4354], ["O", 0.8862, 0.8939, 0.7559], ["O", 0.9483, 0.8134, 0.4035], ["O", 0.5017, 0.3233, 0.4582], ["O", 0.1374, 0.4239, 0.5996], ["O", 0.6613, 0.777, 0.8121], ["O", 0.0001, 0.1895, 0.6513], ["Ti", 0.7486, 0.7652, 0.6318], ["Ti", 0.4067, 0.0013, 0.4823], ["Ti", 0.5658, 0.8638, 0.5432], ["O", 0.7057, 0.1572, 0.4222], ["O", 0.0757, 0.3987, 0.7327], ["O", 0.2338, 0.2873, 0.2749], ["O", 0.1984, 0.6672, 0.7881], ["Sc", 0.4261, 0.166, 0.3489], ["Ti", 0.2483, 0.3857, 0.5561], ["O", 0.5062, 0.5453, 0.4264], ["Ti", 0.1222, 0.2498, 0.4421], ["Ti", 0.8701, 0.7312, 0.3387], ["O", 0.0869, 0.7444, 0.5889], ["O", 0.8195, 0.6919, 0.6788], ["Ti", 0.3064, 0.3657, 0.3418], ["Ti", 0.7245, 0.1924, 0.3468], ["O", 0.6099, 0.227, 0.7733], ["O", 0.0224, 0.7809, 0.8121], ["Ti", 0.6241, 0.5969, 0.82], ["O", 0.9135, 0.5924, 0.3519], ["O", 0.1529, 0.6017, 0.5178], ["O", 0.7238, 0.0536, 0.3], ["O", 0.7045, 0.0147, 0.7434], ["O", 0.1554, 0.7783, 0.3916], ["Sc", 0.9203, 0.6268, 0.6324], ["Ti", 0.4692, 0.603, 0.7023], ["Sc", 0.6505, 0.128, 0.7112], ["O", 0.5703, 0.7796, 0.3429], ["O", 0.0882, 0.9602, 0.6156], ["O", 0.2131, 0.0175, 0.3632], ["O", 0.7116, 0.2878, 0.5232], ["Ti", 0.0531, 0.4312, 0.3432], ["O", 0.8484, 0.4171, 0.7931], ["O", 0.6377, 0.6325, 0.8986], ["O", 0.5227, 0.9533, 0.4972], ["O", 0.7718, 0.616, 0.7874], ["O", 0.7056, 0.601, 0.3532], ["O", 0.3359, 0.9349, 0.5926], ["O", 0.4702, 0.3596, 0.3434], ["O", 0.7896, 0.9689, 0.3986], ["Ti", 0.5568, 0.6218, 0.5085], ["O", 0.7293, 0.455, 0.5936], ["O", 0.2785, 0.0329, 0.6848], ["H", 0.1737, 0.1963, 0.2717], ["H", 0.3125, 0.8456, 0.2853], ["H", 0.9965, 0.9793, 0.2739], ["H", 0.6979, 0.048, 0.2595], ["H", 0.5208, 0.1933, 0.7783], ["H", 0.2592, 0.6917, 0.8188], ["H", 0.0805, 0.7492, 0.8083], ["H", 0.6587, 0.7197, 0.8977]]}, "structure_after_r2scan": {"lattice_angstrom": [[12.271, 0.0, 0.0], [-6.135, 10.627, 0.0], [0.0, 0.0, 22.999]], "sites_fractional": [["Mo", 0.1727, 0.6132, 0.0799], ["Te", 0.8389, 0.2784, 0.9998], ["Te", 0.8393, 0.2785, 0.1576], ["Mo", 0.345, 0.944, 0.0794], ["Te", 0.0065, 0.6106, 0.0003], ["Te", 0.0048, 0.6101, 0.158], ["Mo", 0.1735, 0.1147, 0.0792], ["Te", 0.8398, 0.7764, 0.0007], ["Te", 0.8398, 0.7759, 0.1579], ["Mo", 0.339, 0.442, 0.0808], ["Te", 0.0062, 0.1113, 0.0003], ["Te", 0.0056, 0.1135, 0.1567], ["Mo", 0.5024, 0.774, 0.0811], ["Te", 0.1733, 0.4449, 0.0022], ["Te", 0.1706, 0.4436, 0.1575], ["Mo", 0.5057, 0.275, 0.0785], ["Te", 0.1742, 0.9445, 0.0024], ["Te", 0.1744, 0.9444, 0.1538], ["Mo", 0.6719, 0.6123, 0.0796], ["Te", 0.3401, 0.2785, 0.0005], ["Te", 0.3424, 0.2765, 0.1575], ["Mo", 0.8431, 0.9433, 0.0793], ["Te", 0.5014, 0.6088, 0.0034], ["Te", 0.505, 0.6086, 0.1596], ["Mo", 0.6742, 0.1131, 0.0787], ["Te", 0.3403, 0.7766, 0.001], ["Te", 0.3391, 0.7766, 0.1591], ["Mo", 0.8406, 0.4444, 0.079], ["Te", 0.5076, 0.1104, 0.9999], ["Te", 0.5094, 0.1116, 0.1577], ["Mo", 0.0034, 0.7738, 0.0791], ["Te", 0.6728, 0.4456, 0.0011], ["Te", 0.6722, 0.4435, 0.1568], ["Mo", 0.0031, 0.2769, 0.0785], ["Te", 0.6722, 0.9413, 0.0027], ["Te", 0.6745, 0.9438, 0.1562], ["O", 0.4824, 0.5605, 0.769], ["O", 0.6457, 0.7659, 0.6915], ["O", 0.8751, 0.2488, 0.5654], ["O", 0.2671, 0.2707, 0.4024], ["O", 0.2571, 0.0598, 0.482], ["Ti", 0.038, 0.4471, 0.5397], ["O", 0.9244, 0.6206, 0.4731], ["O", 0.1083, 0.5696, 0.2913], ["O", 0.2981, 0.5119, 0.6864], ["O", 0.3363, 0.7173, 0.4063], ["Ti", 0.2046, 0.7054, 0.442], ["Ti", 0.9137, 0.7727, 0.7535], ["Ti", 0.8895, 0.5036, 0.4202], ["Ti", 0.1144, 0.956, 0.4245], ["Ti", 0.7755, 0.3247, 0.5973], ["O", 0.6122, 0.2125, 0.6273], ["O", 0.2303, 0.2498, 0.5117], ["Ti", 0.2427, 0.7625, 0.5675], ["O", 0.0945, 0.0484, 0.2709], ["O", 0.5082, 0.3667, 0.5604], ["O", 0.3532, 0.1107, 0.2739], ["O", 0.8491, 0.7223, 0.5726], ["Ti", 0.8949, 0.0976, 0.5963], ["O", 0.01, 0.5667, 0.69], ["O", 0.822, 0.295, 0.6774], ["O", 0.0246, 0.7956, 0.2905], ["Ti", 0.4317, 0.1058, 0.6217], ["Sc", 0.2125, 0.6181, 0.712], ["Ti", 0.8149, 0.2145, 0.4829], ["O", 0.7182, 0.4304, 0.4228], ["Ti", 0.0891, 0.6998, 0.3254], ["Ti", 0.2786, 0.1963, 0.6685], ["Ti", 0.597, 0.4859, 0.3958], ["O", 0.2985, 0.1468, 0.5871], ["O", 0.9374, 0.4814, 0.5844], ["O", 0.254, 0.3131, 0.6216], ["O", 0.2413, 0.8436, 0.2858], ["O", 0.0781, 0.5563, 0.4012], ["O", 0.8304, 0.8588, 0.301], ["Ti", 0.9362, 0.4203, 0.7264], ["Ti", 0.1526, 0.3391, 0.6811], ["O", 0.4715, 0.1492, 0.5339], ["Ti", 0.5839, 0.4208, 0.6405], ["Ti", 0.3811, 0.2333, 0.5108], ["O", 0.9949, 0.0768, 0.543], ["O", 0.0481, 0.7944, 0.6999], ["O", 0.0467, 0.8846, 0.5029], ["O", 0.4728, 0.0156, 0.6841], ["O", 0.2006, 0.2435, 0.7227], ["Ti", 0.7336, 0.9192, 0.3283], ["Ti", 0.4463, 0.8629, 0.6529], ["O", 0.5855, 0.4335, 0.8223], ["O", 0.7667, 0.0288, 0.519], ["Ti", 0.6489, 0.4087, 0.5102], ["O", 0.9247, 0.3905, 0.4703], ["O", 0.4488, 0.2722, 0.6717], ["O", 0.8042, 0.8366, 0.4811], ["Ti", 0.1704, 0.8821, 0.6526], ["O", 0.4051, 0.7726, 0.5773], ["O", 0.3642, 0.55, 0.3412], ["Ti", 0.1297, 0.0399, 0.5468], ["O", 0.4019, 0.5242, 0.5373], ["O", 0.5461, 0.5412, 0.6492], ["O", 0.6051, 0.2287, 0.3253], ["O", 0.6323, 0.7454, 0.5687], ["Ti", 0.7061, 0.4328, 0.7773], ["Ti", 0.8805, 0.7437, 0.4974], ["O", 0.2555, 0.7703, 0.6567], ["O", 0.6965, 0.4448, 0.6995], ["Ti", 0.8743, 0.0038, 0.4677], ["O", 0.6802, 0.5746, 0.4909], ["Ti", 0.4621, 0.6786, 0.3912], ["O", 0.5341, 0.7541, 0.4724], ["O", 0.4291, 0.7463, 0.7057], ["O", 0.6056, 0.951, 0.615], ["O", 0.8863, 0.3573, 0.346], ["Ti", 0.2019, 0.9844, 0.2844], ["Ti", 0.7263, 0.8859, 0.7519], ["O", 0.2739, 0.8423, 0.4936], ["O", 0.1433, 0.387, 0.4909], ["O", 0.4404, 0.0702, 0.4121], ["O", 0.835, 0.9425, 0.63], ["O", 0.9421, 0.1904, 0.4515], ["O", 0.1317, 0.3533, 0.3702], ["O", 0.0523, 0.0673, 0.4355], ["O", 0.886, 0.903, 0.7546], ["O", 0.9495, 0.8257, 0.401], ["O", 0.4996, 0.3295, 0.4556], ["O", 0.1373, 0.4331, 0.5976], ["O", 0.6565, 0.7815, 0.81], ["O", 0.0028, 0.1998, 0.6483], ["Ti", 0.7529, 0.7735, 0.63], ["Ti", 0.4117, 0.0138, 0.4828], ["Ti", 0.5773, 0.8796, 0.5421], ["O", 0.709, 0.1627, 0.4202], ["O", 0.0795, 0.409, 0.7312], ["O", 0.2384, 0.3021, 0.2754], ["O", 0.1994, 0.6727, 0.7879], ["Sc", 0.4278, 0.184, 0.3526], ["Ti", 0.249, 0.3965, 0.5541], ["O", 0.508, 0.5623, 0.4253], ["Ti", 0.1259, 0.2562, 0.4406], ["Ti", 0.8748, 0.7444, 0.3357], ["O", 0.0917, 0.7509, 0.5898], ["O", 0.8256, 0.7018, 0.677], ["Ti", 0.3106, 0.3811, 0.3416], ["Ti", 0.7282, 0.2084, 0.3459], ["O", 0.617, 0.2386, 0.7707], ["O", 0.0217, 0.7886, 0.8109], ["Ti", 0.6231, 0.6022, 0.8182], ["O", 0.9192, 0.6058, 0.3515], ["O", 0.1589, 0.6151, 0.5177], ["O", 0.7304, 0.0725, 0.2989], ["O", 0.7021, 0.0205, 0.7415], ["O", 0.1492, 0.792, 0.3962], ["Sc", 0.9238, 0.6346, 0.6299], ["Ti", 0.4723, 0.6117, 0.7001], ["Sc", 0.6536, 0.1382, 0.7089], ["O", 0.5758, 0.7944, 0.3418], ["O", 0.0883, 0.9614, 0.6132], ["O", 0.2217, 0.0282, 0.3641], ["O", 0.7136, 0.2957, 0.5197], ["Ti", 0.0588, 0.445, 0.3444], ["O", 0.8553, 0.4335, 0.7899], ["O", 0.6424, 0.6341, 0.8962], ["O", 0.5301, 0.9693, 0.4992], ["O", 0.7716, 0.6234, 0.7845], ["O", 0.7115, 0.6163, 0.3538], ["O", 0.3357, 0.9471, 0.5911], ["O", 0.4749, 0.3794, 0.3437], ["O", 0.7959, 0.9801, 0.3959], ["Ti", 0.5573, 0.6326, 0.5068], ["O", 0.7298, 0.4618, 0.5897], ["O", 0.2793, 0.0443, 0.683], ["H", 0.1776, 0.2106, 0.2732], ["H", 0.3257, 0.858, 0.2898], ["H", 0.0038, 0.9945, 0.2743], ["H", 0.7056, 0.0666, 0.2582], ["H", 0.5323, 0.2004, 0.7856], ["H", 0.2384, 0.6732, 0.8242], ["H", 0.0788, 0.7553, 0.809], ["H", 0.6579, 0.719, 0.9012]]}, "definitions": "The barrier for holes is the channel's valence edge less the insulator's, and that for electrons is the insulator's conduction edge less the channel's. By our own rule, the glass's valence edge passes over one filled level for every 20 anions, which in oxides usually puts it 0.2 to 0.7 eV under the highest, and with nitrogen can put it further. Its conduction edge passes over up to as many empty levels that are spread over fewer than ten atoms.", "run_times": ["r²SCAN and HSE06 on the channel in our DFT code, 2 runs (3 to 12 atoms): 17 to 235 s each on 16 vCPUs (AMD EPYC, Intel Xeon).", "melt, quench and vibrations of the glass with PET-MAD, 6 runs (106 atoms): 1,578 to 1,669 s each on 4 vCPUs (AMD EPYC).", "r²SCAN relaxation of the glass in our DFT code, 6 runs (106 atoms): 140 to 824 s each on 16 vCPUs (AMD EPYC, Intel Xeon).", "levels of the glass in our DFT code, once with HSE06 and twice with dielectric-dependent PBE0, 6 runs (106 atoms): 296 to 1,146 s each on 16 vCPUs (AMD EPYC, Intel Xeon).", "melt and quench of the film with PET-MAD, 16 runs (142 atoms): 2,357 to 2,629 s each on 4 vCPUs (AMD EPYC).", "relaxation of the sheet on the film with PET-MAD and D3, 16 runs (178 atoms): 310 to 706 s each on 4 vCPUs (AMD EPYC, Intel Xeon).", "r²SCAN+rVV10 relaxation of the stack in our DFT code, 16 runs (178 atoms): 113 to 426 s each on 16 vCPUs (AMD EPYC, Intel Xeon)."]}